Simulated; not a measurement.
{"title": "Electromigration: the electrons' wind on dissolved Mn as it jumps into a vacancy of Ru", "method": "Plane-wave PAW DFT, at 570 eV with a Fermi–Dirac smearing of 0.1 eV and no spin–orbit coupling, in a cell of 72 sites at the cold lattice. r²SCAN relaxed this named jump's ends, from shaken starts, and its path, by a nudged elastic band of five images, and searched its start and top for lower electronic states. Other routes through the crystal weren't searched here. On a spline through that band, and with no further relaxation, 17 images (half of them by symmetry) gave self-consistent Hamiltonians on 6×6×6 k-points, which the program projected on s, p and d orbitals on 2×2×2. The highest energy is that of a parabola through the top three. The wind is from our own script, and not from that program. It sets each Hamiltonian into the infinite crystal, solves for the scattered waves at the Fermi level (broadened by 0.06 eV) to all orders, fills them as a current would with one relaxation time for all, in both spins, and sums their work on the atom and its yielding neighbours. Between images it interpolates the Hamiltonians by a cubic, and takes more points of that wherever the force peaks. PBEsol and RPBE take the same path, scaled to each one's own volume of the crystal, and start from the same spin state. This is a jump in the bulk, whereas atoms in a thin line mostly move along its boundaries and faces.", "our tests": "From cells of 64 sites to ones of 108 or 125, r²SCAN's K changed by 1 to 11% for the own atoms of Al, Cu and Mo, by 9 µΩ·cm (over half of a value near zero) for Rh's, and by 40% for Ni in NiAl. From about 100 sites to twice as many, it changed by 7% for that jump and by 4% for one of Al in CuAl2. Twice as many images changed it by 2% or less for Mn in Cu and Nb in Al3Nb, by 3 and 12 µΩ·cm (17% and nearly all, of values near zero) for Ir in IrAl and Rh in RhSi, and by 6 to 48% for Co in Cu, Rh, Ir, W and Co2Si, whose electronic state seems to switch on the way. A band of 11 images changed it by at most 5% in five crooked jumps, and twice the broadening raised Mo's by 11%. On unrelaxed jumps in PBEsol, a rough second route through the program's own linear response gave the force at the top within about 15% in Cu and Al and 35% in Mo. The single relaxation time is untested, and matters most where electrons and holes nearly cancel.", "lab check": "This method missed its lab check. Against 14 firmly measured effective charges times resistivities, nearly all in noble or simple metals, the main method had the wrong sign in 1 (sodium, whose cold cell distorted), and erred by a factor of 1.7 on average, with a wrong sign counted as tenfold. Against 14 less certain ones it had the wrong sign in 4, and the factor was 3.3. In transition metals its sign was wrong in 3 of 4. Most measurements include the direct force, and laboratories differ severalfold. We found none for Ru, Mo, Rh, Ir, W or a compound.", "host": {"formula": "Ru", "structure": "hcp", "space group": "P6_3/mmc (194)", "a, b and c in r²SCAN, Å": [2.705, 2.705, 4.264]}, "jump": {"sites": "from the Ru site to another", "length, Å": 2.7, "in units of a, b and c": [1.0, 1.0, 0.0], "its path, in r²SCAN": "With its copies this jump leads only within layers."}, "result": {"about": "K is the current's work over the whole jump, divided by the jump's length, the charge e and the current density. It's negative where the atom is pushed along the electrons' flow, towards the anode, and K over the metal's resistivity is the wind's part of this jump's effective charge Z*. The field's direct force isn't in it. An element's measured Z* combines all the jumps that carry it through the crystal, and a solute's also has the flow of vacancies around it.", "the wind's coefficient K, in µΩ·cm, for a current along the jump": {"r²SCAN": 20, "PBEsol": 14, "RPBE": 17}, "K with the Fermi level 0.05 eV lower and higher, in r²SCAN": [20, 21], "direction": "The direction is uncertain, as a value lies within 20 µΩ·cm of zero or changes sign with the Fermi level. K's real sign may be the opposite, since this method often had the wrong sign against the few, uncertain measurements in transition metals.", "the size of its mean force at 10 MA/cm², in r²SCAN, eV/µm": 0.02, "the highest energy over the start, with no current, eV": {"r²SCAN": 1.25, "PBEsol": 1.54, "RPBE": 1.26}, "rates": {"about": "The common logarithm of (kT/h) exp(−E/kT), per second, for this jump once the vacancy is there, with the highest energy as E. The prefactor is assumed, so it may be a power of ten or two off. In our tests, larger cells changed such barriers by up to 7%, or by up to about 2.5 powers of ten at 105 °C.", "105 °C": {"r²SCAN": -3.8, "PBEsol": -7.6, "RPBE": -3.9}, "400 °C": {"r²SCAN": 3.8, "PBEsol": 1.6, "RPBE": 3.7}}}, "along the path, in r²SCAN": {"the atom's progress along the jump at each image, Å": [0.05, 0.2, 0.36, 0.52, 0.68, 0.85, 1.02, 1.19, 1.36, 1.52, 1.69, 1.86, 2.03, 2.19, 2.35, 2.51, 2.66], "energy at each image, eV": [0.0, 0.06, 0.21, 0.42, 0.66, 0.89, 1.09, 1.21, 1.25, 1.21, 1.09, 0.89, 0.66, 0.42, 0.21, 0.06, 0.0], "K in each stretch between images, µΩ·cm": [37, 32, 36, 39, 33, 15, -6, -16, -16, -6, 15, 33, 39, 36, 32, 37], "its nearest atoms in r²SCAN, Å": {"at the start": ["2 Ru at 2.64", "2 Ru at 2.65", "2 Ru at 2.66", "1 Ru at 2.67", "1 Ru at 2.70", "1 Ru at 2.71", "1 Ru at 2.73", "1 Ru at 2.79"], "at the top": ["1 Ru at 2.37", "2 Ru at 2.45", "1 Ru at 2.53"]}, "its moment at each image, μB": [3.3, 3.3, 3.4, 3.4, 3.5, 3.5, 3.5, 3.6, 3.6, 3.6, 3.5, 3.5, 3.5, 3.4, 3.4, 3.3, 3.3], "the whole defect's resistivity, µΩ·cm per at.%": {"by our script, with Ziman's formula, along the jump": {"at the start": 9.16, "at the middle image": 11.2}, "at the start, as a mean over directions": {"by that formula": 9.4, "by the program's own solver, in r²SCAN": 9.1}}}, "series": ["The electrons' wind on dissolved Mn in conductors for wiring", "The electrons' wind on atoms that jump 2.70 Å into a vacancy of Ru"], "structures, in r²SCAN": {"crystal": {"primitive vectors, Å": [[2.7045, 0.0, 0.0], [-1.3523, 2.3422, 0.0], [0.0, 0.0, 4.2635]], "atoms, Å": ["Ru 0 1.5615 1.0659", "Ru 1.3523 0.7807 3.1976"], "supercell, in primitive vectors": [[2, 4, 0], [-4, -2, 0], [0, 0, 3]]}, "the jump's two sites, Å": [[0.0, 1.5615, 1.0659], [1.3523, 3.9036, 1.0659]], "the atom and its nearest at the start, from its first site": ["Mn 0.011 0.05 0", "Ru 0.019 1.584 2.145", "Ru 0.019 1.583 -2.145", "Ru 1.351 -0.763 2.132", "Ru 1.351 -0.763 -2.132", "Ru -1.346 -0.787 2.135", "Ru -1.346 -0.787 -2.135", "Ru -1.348 2.347 0", "Ru 2.713 0.002 0", "Ru -2.696 0.002 0", "Ru 1.341 -2.337 0", "Ru -1.365 -2.378 0", "Ru 2.666 1.576 2.117", "Ru 2.666 1.576 -2.117", "Ru -2.706 1.555 2.129", "Ru -2.706 1.555 -2.129", "Ru -0.001 -3.116 2.126", "Ru -0.002 -3.117 -2.126", "Ru -0.001 0.007 4.254", "Ru -0.001 0.007 -4.253"], "the atom and its nearest at the top, from its first site": ["Mn 0.808 1.098 0", "Ru 2.859 -0.087 0", "Ru -0.033 1.581 -2.245", "Ru -0.034 1.581 2.245", "Ru -1.387 2.363 0", "Ru 2.669 1.562 2.112", "Ru 2.669 1.562 -2.113", "Ru 1.335 -0.75 2.111", "Ru 1.335 -0.751 -2.111", "Ru 4.053 2.346 0", "Ru 1.349 -2.34 0", "Ru 1.371 3.863 -2.122", "Ru 1.371 3.863 2.123", "Ru -1.31 -0.778 -2.123", "Ru -1.31 -0.778 2.123", "Ru 0.032 4.66 0", "Ru -2.666 -0.013 0", "Ru 2.728 4.699 0", "Ru -1.352 -2.368 0"]}, "run_times": ["r²SCAN relaxation of the perfect crystal (2 atoms): 9 s on 8 vCPUs (AMD EPYC).", "r²SCAN relaxations and nudged elastic band in the DFT code (71 atoms): 13,064 s on 16 vCPUs (AMD EPYC 9755).", "r²SCAN single points along a jump, with their models in local orbitals, in the DFT code, in which at least one calculation stopped for want of memory (72 atoms): 666 s on 16 vCPUs (Intel Xeon).", "r²SCAN single points along a jump, with their models in local orbitals, in the DFT code (71 atoms): 560 s on one H100.", "PBEsol stresses of the perfect crystal, for its volume, in the DFT code (2 atoms): 14 s on 8 vCPUs (AMD EPYC).", "PBEsol single points along a jump, with their models in local orbitals, in the DFT code, in which at least one calculation stopped for want of memory (72 atoms): 307 s on 16 vCPUs (Intel Xeon Platinum 8488C).", "PBEsol single points along a jump, with their models in local orbitals, in the DFT code (71 atoms): 332 s on one H100.", "RPBE stresses of the perfect crystal, for its volume, in the DFT code (2 atoms): 15 s on 8 vCPUs (AMD EPYC).", "RPBE single points along a jump, with their models in local orbitals, in the DFT code, in which at least one calculation stopped for want of memory (72 atoms): 203 s on 16 vCPUs (Intel Xeon).", "RPBE single points along a jump, with their models in local orbitals, in the DFT code (71 atoms): 314 s on one H100.", "r²SCAN residual resistivity in the DFT code, in which at least one calculation stopped for want of memory: 350 s on 16 vCPUs (Intel Xeon).", "r²SCAN residual resistivity in the DFT code (71 atoms): 42 s on one H100."]}